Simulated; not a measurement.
{"formula": "Ti3VN4", "space_group": "Pm-3m", "property": "phonon spectrum", "method": {"name": "harmonic phonons by finite displacements in r²SCAN", "program": "The DFT code for the forces and phonopy 4.13 for the interpolation, with our own scripts for the force constants and sums", "known_error": "In our tests on crystals that r²SCAN makes magnetic metals, the highest optical frequency at Γ, without any longitudinal shift, was typically 4% from the measured one and at worst 19% (12 crystals), but it gave a stable ferromagnet (hcp Co) a large imaginary mode in two programs."}, "notes": ["The force constants are from frozen waves at 5 distinct wavevectors, on a superlattice that is at least 11 Å across.", "The electrons are smeared by 0.15 eV, which weakens any anomaly that comes from the Fermi surface.", "The sums over the modes are given whether or not the crystal survives to each temperature, and leave out anharmonicity, thermal expansion, the electrons' part and the spins' part.", "The k-points can move a metal's low modes far: in our tests a denser mesh raised one by half in one metal, and made a large imaginary one real in another.", "An instability that the Fermi surface causes between the calculated wavevectors could be missed, as could a weak one to a uniform strain.", "The Debye temperature is that of a Debye spectrum with the same mean frequency, and can lie far from the usual one, which rests on the sound waves.", "The dispersion's lines are in the reciprocal axes of the conventional cell, and run from Γ up to the wave that doubles the primitive cell. A point with * is interpolated, which is least sure for the lowest branches, and can make a real mode imaginary.", "The remaining notes are on the crystal's structure and ground state.", "r²SCAN can give a metal moments that are too large, or that the real one lacks, and can choose the wrong order."], "values": {"has_imaginary_modes": false, "highest_frequency_cm-1": 618, "optical_frequencies_at_gamma_cm-1": [215, 215, 215, 237, 237, 237, 299, 299, 299, 508, 508, 508, 522, 522, 522, 552, 552, 552, 580, 580, 580], "frequencies_at_zone_boundary_cm-1": {"R": [161, 161, 161, 185, 185, 198, 198, 198, 251, 287, 287, 287, 535, 535, 535, 542, 542, 542, 558, 558, 615, 615, 615, 617], "M": [171, 176, 189, 189, 239, 239, 257, 257, 257, 258, 275, 310, 484, 484, 519, 530, 538, 538, 549, 571, 588, 588, 589, 610], "X": [184, 184, 196, 196, 196, 247, 251, 251, 251, 252, 292, 292, 493, 493, 503, 503, 548, 548, 548, 559, 559, 560, 566, 605]}, "dispersion_cm-1": {"(ζ, 0, 0)": {"ζ = 0": [0, 0, 0, 215, 215, 215, 237, 237, 237, 299, 299, 299, 508, 508, 508, 522, 522, 522, 552, 552, 552, 580, 580, 580], "ζ = 1/8*": [65, 65, 104, 217, 219, 219, 239, 241, 241, 293, 301, 301, 510, 510, 516, 522, 522, 531, 553, 553, 559, 577, 577, 583], "ζ = 1/4*": [117, 117, 183, 220, 221, 221, 244, 248, 248, 274, 301, 301, 510, 510, 516, 516, 528, 548, 554, 554, 570, 570, 573, 590], "ζ = 3/8*": [157, 157, 208, 213, 213, 232, 246, 251, 251, 258, 296, 296, 500, 500, 507, 507, 540, 551, 551, 558, 562, 562, 573, 601], "ζ = 1/2": [184, 184, 196, 196, 196, 247, 251, 251, 251, 252, 292, 292, 493, 493, 503, 503, 548, 548, 548, 559, 559, 560, 566, 605]}, "(ζ, ζ, 0)": {"ζ = 0": [0, 0, 0, 215, 215, 215, 237, 237, 237, 299, 299, 299, 508, 508, 508, 522, 522, 522, 552, 552, 552, 580, 580, 580], "ζ = 1/8*": [86, 92, 145, 216, 223, 223, 233, 244, 253, 284, 302, 305, 512, 515, 520, 522, 531, 532, 553, 557, 562, 575, 581, 582], "ζ = 1/4*": [143, 166, 211, 220, 221, 237, 240, 251, 254, 281, 303, 305, 512, 515, 525, 541, 546, 547, 549, 562, 567, 576, 583, 598], "ζ = 3/8*": [166, 192, 197, 202, 216, 245, 251, 251, 260, 276, 290, 306, 496, 497, 527, 531, 541, 546, 552, 571, 573, 586, 587, 609], "ζ = 1/2": [171, 176, 189, 189, 239, 239, 257, 257, 257, 258, 275, 310, 484, 484, 519, 530, 538, 538, 549, 571, 588, 588, 589, 610]}, "(ζ, ζ, ζ)": {"ζ = 0": [0, 0, 0, 215, 215, 215, 237, 237, 237, 299, 299, 299, 508, 508, 508, 522, 522, 522, 552, 552, 552, 580, 580, 580], "ζ = 1/8*": [106, 106, 177, 218, 218, 228, 232, 254, 254, 286, 286, 317, 517, 517, 524, 531, 533, 533, 558, 558, 561, 579, 579, 583], "ζ = 1/4": [168, 168, 202, 213, 213, 239, 245, 245, 285, 286, 286, 328, 531, 531, 542, 546, 546, 556, 560, 566, 566, 587, 587, 607], "ζ = 3/8*": [172, 172, 173, 203, 203, 207, 207, 216, 288, 289, 289, 301, 536, 536, 540, 545, 545, 547, 562, 562, 598, 607, 607, 618], "ζ = 1/2": [161, 161, 161, 185, 185, 198, 198, 198, 251, 287, 287, 287, 535, 535, 535, 542, 542, 542, 558, 558, 615, 615, 615, 617]}}, "density_of_states": {"bin_width_cm-1": 40, "percent_of_modes": [0, 0, 0, 2, 10, 16, 11, 11, 0, 0, 0, 0, 7, 22, 16, 4]}, "mean_frequency_cm-1": 394, "mean_frequency_by_element_cm-1": {"Ti": 251, "V": 243, "N": 539}, "debye_temperature_of_the_mean_frequency_K": 756, "widest_gap_cm-1": 155, "branch_groups": [{"branches": 12, "range_cm-1": [0, 329], "kinetic_energy_percent": {"Ti": 72, "V": 23}}, {"branches": 12, "range_cm-1": [484, 618], "kinetic_energy_percent": {"N": 95}}], "zero_point_energy_meV_per_atom": 73.3, "vibrational_free_energy_meV_per_atom": {"50 K": 73, "100 K": 73, "200 K": 67, "298 K": 55, "600 K": -18, "1000 K": -169}, "vibrational_entropy_J_per_K_mol_atoms": {"50 K": 0.2, "100 K": 2.3, "200 K": 8.9, "298 K": 15.3, "600 K": 30.0, "1000 K": 42.1}, "isochoric_heat_capacity_J_per_K_mol_atoms": {"50 K": 1.0, "100 K": 5.7, "200 K": 13.7, "298 K": 18.3, "600 K": 22.9, "1000 K": 24.2}, "isochoric_specific_heat_at_298_K_J_per_g_K": 0.584, "mean_on_site_force_constant_N_per_m": {"Ti": 194, "V": 201, "N": 245}, "rms_displacement_along_one_axis_at_298_K_Å": {"Ti": 0.057, "V": 0.057, "N": 0.056}, "rms_displacement_along_one_axis_at_0_K_Å": {"Ti": 0.039, "V": 0.038, "N": 0.049}}, "structure": {"cell": {"a": 4.22}, "sites": [["Ti", "3c", 0, 0.5, 0.5], ["V", "1a", 0, 0, 0], ["N", "1b", 0.5, 0.5, 0.5], ["N", "3d", 0.5, 0, 0]], "relaxed_in": "r²SCAN", "starting_structure": "an ordered model of a disordered alloy, made by putting other elements into a structure from the Materials Project or the Crystallography Open Database and relaxing it with the learned potential PET-OMat"}, "ground_state": {"method": "r²SCAN", "program": "dft", "energy_above_hull_meV_per_atom": 1, "magnetic_order": "antiferromagnetic"}, "notes_on_the_results": {"notes": ["The zone's boundary is listed only where a wave doubles the cell. The softest mode there has 100% of its kinetic energy on Ti. Ti moves furthest.", "The forces are those of its calculated antiferromagnetic order at 0 K."]}, "run_times": {"this_property": ["r²SCAN single point, 15 runs (spin-polarised): from 10 s (16 atoms, 864 k-points) to 6.6 min (32 atoms, 432 k-points) on 16 vCPUs (AMD EPYC), summing to 59 min.", "phonopy, phonon spectrum and thermal properties from given force constants (8 atoms): 2 s on 4 vCPUs (Intel Xeon).", "phonopy, phonon density of states from given force constants (8 atoms): 2 s on 4 vCPUs (Intel Xeon).", "phonopy, phonon dispersion from given force constants (8 atoms): 2 s on 4 vCPUs (Intel Xeon).", "Together these used 16 vCPU-hours."]}}